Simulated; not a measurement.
{"formula": "TiNiSn", "space_group": "F-43m", "property": "the elastic constants, and the bulk, shear and Young's moduli", "method": {"name": "small strains, starting from the crystal as relaxed in rev-vdW-DF2", "program": "VASP 6.6.1", "run_in": "rev-vdW-DF2", "as_run": ["VASP strained the relaxed crystal, in rev-vdW-DF2."], "in_general": "The cell is strained slightly along each independent direction, its atoms are relaxed, and the elastic constants are read from the stresses, in the ground state's own method and magnetic order. The moduli are Hill's means for a dense polycrystal at 0 K. They say how a perfect crystal gives at first, and nothing of when it yields or breaks. Our DFT code, VASP or ABINIT gives the forces and stresses, and our own scripts fit the constants to them. Outside our DFT code they also relax the atoms, and they correct VASP's stress for its cutoff."}, "notes": ["VASP strained the relaxed crystal, in rev-vdW-DF2."], "values": {"bulk_modulus_in_GPa": 130, "shear_modulus_in_GPa": 70, "Young's_modulus_in_GPa": 177}, "structure": {"cell": {"a": 5.914}, "sites": [["Ti", "4a", 0, 0, 0], ["Ni", "4c", 0.25, 0.25, 0.25], ["Sn", "4b", 0.5, 0.5, 0.5]], "relaxed_in": "rev-vdW-DF2", "starting_structure": "a calculated one from the Materials Project"}, "notes_on_the_results": {"notes": ["Elastic constants in GPa (atoms relaxed under strains of about 1%): C₁₁ = 228, C₁₂ = 80.6, C₄₄ = 67.0.", "A polycrystal, by Hill's mean: bulk modulus 130 GPa, shear modulus 69.6 GPa, Young's modulus 177 GPa, Poisson's ratio 0.27."]}, "run_times": {"this_calculation": ["The learned potential PET-OMat, finite-difference Hessian to precondition DFT's relaxation, 2 runs (3 atoms): 11 to 12 s each on 4 vCPUs (AMD EPYC).", "VASP, rev-vdW-DF2 relaxation in a fixed cell for the elastic constants, 2 runs (3 atoms, 18×18×18 k-mesh, 2 steps): 5.7 to 6.1 min each on 16 vCPUs (Intel Xeon).", "Together these used 3.2 vCPU-hours."]}}